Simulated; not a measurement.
{"film": "Mo", "face": "Mo(111)", "precursor": "Mo(CO)6", "co_reactants": ["O2"], "about": "A calculated cycle of thermal atomic layer deposition (ALD), in growth on one face of the film itself, so it says nothing of nucleation on another material. Its values are calculated, and use a measurement only where they say so. The precursor and the process may never have been tried, and volatility wasn't calculated. * marks an adsorbed species, (g) a gas and (s) a solid. Formulas show which atoms are joined, and no multiple bonds.", "caveat": "In rev-vdW-DF2's tests of this slab with Cl, CO and an adatom, a finer k-mesh than the energies' moved an energy of adsorption by up to 0.03 eV (1.5%), a wider cell (where the site was the same) by 0.010 eV (0.6%), and more held layers by 0.06 eV (3.7%), where the percentages are of those energies' mean size.", "series": ["Thermal ALD on Mo(111) with O2, in which the metal's precursor changes", "Thermal ALD on Mo(111) from Mo(CO)6, in which the co-reactant changes", "Thermal ALD from Mo(CO)6 and O2, in which the film or its face changes"], "conditions": "Mo(CO)6 at 10 Pa for 2 s, then O2 at 100 Pa for 10 s, each followed by 5 s in vacuum.", "method": {"slab": "The slab was cut from the crystal at rev-vdW-DF2's lattice (a = 3.149 Å), and is 9.7 Å thick, with its lowest 50% of atoms held. In rev-vdW-DF2 its surface energy is 8% above that of the lowest face that was tried, (110).", "dft": "Plane-wave PAW DFT in our DFT code. Each adsorbed fragment and each step was calculated alone on a slab about 11 to 14 Å wide. Learned potentials proposed poses and paths, and rev-vdW-DF2 gave the structures and the adsorbates' harmonic vibrations. r²SCAN+rVV10, optB88-vdW and RPBE are single points on those. optB88-vdW is close kin to rev-vdW-DF2, so their agreement shows little. RPBE has no dispersion, and can leave a molecule unbound on those structures, which acts as a false barrier to its landing, so its kinetics means little for bulky precursors.", "network": "The steps were listed by rule: the loss of each ligand, the scissions of small fragments, chosen transfers of H and of ligands, and the ways to volatile products. A step outside that list may be faster. A metal complex or silane that any of our cycles doses is taken only in the pose in which it lands, even where a step makes it on the face. Some have a form that is lower by 0.2 to about 2 eV, so such a step can be far too slow. No step here joins C* to C2*, which can matter. ", "rates": "Harmonic transition-state theory, on the adsorbates' own modes less a saddle's lowest, with those under 50 cm⁻¹ raised to that, and ideal gases with their full entropy. There's no tunnelling, and equivalent paths count once. Diffusion and a molecule's landing in its adsorbed state are assumed to have no barrier. An atom joins or leaves a solid, with no barrier, as a bare adatom. On a flat face a lone one usually lies well above the solid, so the last ligand may leave more easily at a real step or island. A metal atom can also do so with one of the face's O, as at a kink, and in a further run with one halogen. Either can give etching, which may or may not be real. Where DFT's layers of a compound film's own elements, or of Al or Zn, gather into islands, atoms also pass straight between those and the solids, which can speed etching as well as growth, though a step's values are a lone adatom's. Other atoms first have to leave theirs.", "simulation": "Our own mean-field rate equations, with 15 sites a nm² and nothing fitted to measurements, ran from the clean face for up to 100 cycles. Residues can go on building up for thousands, so even a growth that isn't marked as still changing may later fall, or stop. By-products never return, one with a metal, Si or B but no C or H leaves no faster than its vapour pressure in that functional allows (where it isn't also a reactant, and the calculated solids and 100 Pa of O2 can make it up; RPBE's is often many powers of ten above the others', and can give false etching), and the face keeps its structure. In a cycle, residues stay on top and block the face, and a solid that their chemical potentials favour is only noted. The precursor was also run by itself, on the steps that all its cycles on this face share, and once more with its metal's carbides, nitrides, oxides and phosphides free to grow and one atomic layer of the film within reach. Any carbon of its own can also become graphite, with no barrier, in a third such run, and in no other. In those three its own O, and its N except on a nitride, are crowded as its other fragments are. No other solid has a surface of its own, so the model can miss the growth of an oxide that ends a real window. The cycles ended sooner only where they repeated exactly, or were very slow to integrate. Any others are marked as still changing if their deposit varied by over 5% plus 0.005 atoms a nm² in the last 30, unless they swing. A swing's mean can depend on the time steps. Bare foreign adatoms that are under 1e-20 a site name no solid, unless the face also holds islands of them, or bare carbon chains.", "crowding": "A fragment's binding weakens as in DFT's layers of it, or of one with the same two or more atoms other than H, and steeply beyond the densest, which a small cell can make too sharp for a large ligand. Any other, and NH3, is raised by the layer's spreading pressure times its van der Waals footprint, and if it's volatile by at most its binding. Any attraction in DFT's layers is left out, unless single atoms gather into islands. A gas with a calculated vapour pressure counts as volatile above 1e-4 Pa, a sharp switch that can itself start or stop the growth. Only this cycle's own layers lend their curves, so another cycle on this face may crowd the same fragment differently. A molecule that may lie on top of the layer takes almost no room, so one that evaporates slowly can pile up past a layer. A metal complex's saddle is raised as its reactants are, and any other by the mean of its two sides. There are no hydrogen bonds between unlike species, so NH3 and H2O are hindered too much. In 5678 of our rev-vdW-DF2 calculations of a fragment or a saddle in a layer of another, made after this rule was chosen, the mean rise was 0.52 eV, and 0.80 eV by this rule, whose mean error was 0.50 eV (77% of the rises' mean size). 40% of those layers were of O, CO, Cl or F, and 75% on pure metals. A full layer can jam, since a step's products need their whole size in it, which can give a false lack of growth. Growth can be very sensitive to those sizes: making one residue 7% smaller cut one cycle's a hundredfold, and giving fragments that differ only in H their own sizes, in place of one, moved some onsets by over 200 K, in several functionals alike. The model also assumes that H crowds only H, that bare metal atoms crowd only each other, that a co-reactant's own O, N, halogen, Si, B, Al or Zn species crowd only each other (but for O beside a halide or oxide precursor), and that all the rest crowd each other. In DFT's layers those groups do crowd each other. The assumption stands in for a real layer's defects and for reactions on top of it, so the groups' amounts can add up to more than a real face holds. One further run has a single group. Here an adsorbed metal atom with two or more O and nothing else is crowded as those O are, since by its footprint it would take the place of a layer of O. DFT's few cells of such oxides among O crowd them less than that, so their escape may be underestimated."}, "checks_against_measurements": ["This model missed our pass mark against published processes (70% of each outcome right, and temperatures within 50 K, better than guessing their median and 75% in order). So did an earlier version, whose cases guided its changes. It ran at its own doses, on flat faces, and is fitted to no case, but wasn't built blind to any. Growth counted, self-limited or not, at any temperature that the paper tried, unless one foreign solid stayed favoured. The figures are rev-vdW-DF2's. Its new cases are too few for a pass. Of 6 processes that grew the metal, it grew it in 3, but all of those are just old cases with one more dose. In 6 that grew an oxide or a nitride, it grew no metal, but nothing else either. For 7 precursors, its temperatures of decomposition were a mean 219 K from the published ones (42% of the absolute temperature; +162 K with its sign), or 120 K (23%; +40 K) if their carbon can become graphite, against 85 K for guessing their median. Many of the published ones are only upper bounds, and one is disputed. On the old cases, which are no test of the changes, it grew the metal in 19 of the 24 that did (RPBE in 4, and rev-vdW-DF2 in 2 if every adsorbate crowds every other), and wrongly in 3 of the 11 that didn't. It was off by 78 K (16%; +58 K) in 18 lowest reported temperatures of growth, against 47 K for guessing, and by 267 K (50%; +255 K) in 8 of decomposition, or 126 K (24%; +37 K) with graphite, against 86 K. Temperatures outside 50 to 650 °C count as those ends, and without graphite 9 of the 15 precursors didn't decompose below 650 °C. Most of the processes that grew the metal burn the ligands of Ru, Rh or Ir, and none confirms the model's growth from a chloride, or of a silicide or an aluminide.", "The model also missed our pass mark on published processes for Co, Cu, Ni, Pt, W and four nitrides, with no silicide or aluminide among them. They were listed beforehand, but the model was then changed after runs on closely related cycles, and a few weren't calculated. In rev-vdW-DF2 it grew the metal in 13 of 15 that did (7 if every adsorbate crowds every other, and 4 in RPBE), though two of those were only a Cu precursor's own decomposition. The count stayed at 13 until more of nitrogen's steps were added, which made it 14, but that came after these results had been seen, so the gain is no test. It grew the metal in just 2 of 12 more that had been set aside as poorer tests. It grew a conducting nitride in 2 of 10 that did, and only from 450 °C. Of 28 that gave an oxide, another nitride or nothing, it wrongly grew the conductor in 11 (4 with that crowding), and nothing in 14. With O₂ or O₃ as the only co-reactant, all 12 processes of Co, Cu, Ni and W really gave oxides, but it gave the metal in 7. It was off by a mean 122 K (23% of the absolute temperature; +89 K with its sign) in 11 lowest reported temperatures of growth, most of all on the nitrides, against 79 K for guessing their median. In 11 temperatures of decomposition, many only bounds and none on Cu or Ni, it was off by 264 K (51%; +264 K), or 135 K (26%; +84 K) with graphite, against 66 K. Those figures count as 650 °C the 2 that didn't grow below that, and the 7 that didn't decompose (1 with graphite).", "Against the tabulated enthalpies of 26 whole reactions of 12 precursors (halides, carbonyls and RuO₄), for each molecule of precursor, the mean absolute error was 1.57 eV (47% of the mean size) in rev-vdW-DF2, 1.59 (47%) in r²SCAN+rVV10, 1.94 (57%) in optB88-vdW and 1.76 (52%) in RPBE. Every one was too far uphill in every method, so the methods' spread doesn't show this error. VASP repeated three of them in all but RPBE, and was a further 0.05 to 0.36 eV uphill (2% to 13% of the error). In rev-vdW-DF2, 93 differences between them of over 0.3 eV (5.1 on average) were 15% off, and 95% had the right sign. So rev-vdW-DF2 missed our pass mark (0.5 eV and 15%). For 3 that burn two precursors' ligands, the mean absolute error was 5.53 eV (8.9% of the mean size) in rev-vdW-DF2, 4.46 (7.1%) in r²SCAN+rVV10, 5.67 (9.1%) in optB88-vdW and 4.88 (7.8%) in RPBE. So rev-vdW-DF2 missed our pass mark (the same).", "Against 15 barriers of small molecules on Ru, Rh, Ir and NiAl, derived from measurements (three are those of functionals that match molecular beams, one of them RPBE), the mean absolute error was 0.41 eV (46% of the mean size) in rev-vdW-DF2, 0.50 (55%) in r²SCAN+rVV10, 0.35 (39%) in optB88-vdW and 0.16 (18%) in RPBE. On average rev-vdW-DF2 put the 7 from the gas 0.56 eV (77%) too low, the 5 splittings on the surface 0.29 eV (31%) too low and the 3 recombinations 0.28 eV (22%) too high. In rev-vdW-DF2, 29 differences between them of over 0.2 eV (0.87 on average) were 58% off, and 86% had the right sign. So rev-vdW-DF2 missed our pass mark (0.2 eV and 25%, with differences under 50% off and 85% right in sign). RPBE met it. Trends between faces are barely tested. No measured case had a halogen, a precursor or a large ligand, or was on Mo or a silicide.", "Against 9 binding energies of H, O and small molecules on Ru, Rh and Ir, derived from measurements, the mean absolute error was 0.33 eV (29% of the mean size) in rev-vdW-DF2, 0.49 (43%) in r²SCAN+rVV10, 0.33 (29%) in optB88-vdW and 0.29 (25%) in RPBE. In rev-vdW-DF2, all of them were too strong. RPBE's error is mostly that of NH₃ and two alkanes, which it binds too weakly or not at all. In rev-vdW-DF2, 7 differences between them of over 0.2 eV (0.61 on average) were 25% off, and 100% had the right sign. So rev-vdW-DF2 missed our pass mark (0.2 eV and 25%, with differences under 50% off and 85% right in sign). Trends between faces are barely tested. No measured case had a halogen, a precursor or a large ligand, or was on Mo or a compound."], "this_network": {"fragments": 17, "steps": {"with a saddle": 15, "dropped, since a fragment of theirs falls apart by itself": 1}, "layers": 4}, "how_steps_are_given": "Each functional's list is the reaction energy and the barrier (electronic, in eV), and log10 of the rate constant per second at 200, 300 and 400 °C. All are for the bare face, and count from reactants that lie apart, so crowding changes them. A rate is the constant times each reactant's coverage, and a landing's is for one site at its dose's pressure. The bonds and the prefactor are rev-vdW-DF2's, and the prefactor goes with the electronic barrier at 300 °C. The lists of fastest steps rank only scissions, chosen transfers and desorption, and not additions or most other reverse steps, which may be faster.", "cycle": {"simulation": "rev-vdW-DF2's at 100 °C", "outcome": "self-limited growth, with solid MoO2 favoured", "its last cycle's balance for each Mo atom, to two figures, without traces but with side reactions, which an endless supply of gas can make huge": "Mo(CO)6(g) + 2.3 O2(g) → Mo(s) + 4.5 CO2(g) + 1.5 CO(g)", "route": "One closed route along that cycle's net flows, for one unit of Mo. Others run beside it, so its net reaction needn't be the balance.", "net": {"reaction": "Mo(CO)6(g) + 3 O2(g) → Mo(s) + 6 CO2(g)", "electronic energy, and free energy at 200, 300 and 400 °C with each gas at 1 bar, in eV": {"rev-vdW-DF2": [-14.09, -14.76, -14.92, -15.09], "r²SCAN+rVV10": [-14.12, -14.79, -14.96, -15.12], "optB88-vdW": [-13.81, -14.48, -14.65, -14.81], "RPBE": [-13.82, -14.49, -14.65, -14.82]}, "agreement": "The functionals agree on the sign at 300 °C, where they differ by up to 0.31 eV, or 2% of its mean size.", "by_other_methods": {"about": "Enthalpy at 298 K, partly from measurement. The gases and the solid's free atoms are in each method, in Gaussians, with rev-vdW-DF2's vibrations. The atoms condense by their elements' measured enthalpies of sublimation (CRC Handbook, 2000), and a compound forms from its elements in rev-vdW-DF2. It has no spin–orbit coupling, whose lowering of a heavy atom would put deposition further downhill. No rate or simulation uses it. Against the tabulated enthalpies of 12 reductions of gaseous halides and oxides by H₂, the mean absolute error was 0.46 eV (20% of the mean size) in ωB97M-V, 0.55 (23%) in ωB97M(2) and 0.35 (15%) in CCSD(T). So ωB97M-V missed our pass mark (0.5 eV and 15%). On the 26 reactions by which the slabs' methods were checked, the mean absolute error was 0.72 eV (21% of the mean size) in ωB97M-V, 0.85 (25%) in ωB97M(2) and 0.32 (9.4%) in CCSD(T). On the 3 that burn ligands, the mean absolute error was 1.68 eV (2.7% of the mean size) in ωB97M-V, 1.68 (2.7%) in ωB97M(2) and 0.32 (2.1%) in CCSD(T) (on the 1 that gave a value). No scored case had Rh or Ir.", "enthalpy_at_25_°C_eV": {"CCSD(T)": -14.7, "ωB97M-V": -15.16, "ωB97M(2)": -14.39}}}, "doses": [{"dose": "Mo(CO)6", "sum": "Mo(CO)6(g) + 6 O* → Mo(s) + 6 CO2(g)", "steps": [{"step": "Mo(CO)6(g) → Mo(CO)6*", "rev-vdW-DF2": [-4.41, 0.0, 3.7, 3.7, 3.6], "r²SCAN+rVV10": [-5.01, 0.0, 3.7, 3.7, 3.6], "optB88-vdW": [-4.12, 0.0, 3.7, 3.7, 3.6], "RPBE": [-1.82, 0.0, 3.7, 3.7, 3.6]}, {"step": "Mo(CO)6* → Mo(CO)5* + CO*", "rev-vdW-DF2": [-1.07, 0.09, 11.8, 11.9, 12.0], "r²SCAN+rVV10": [-1.22, 0.09, 11.7, 11.9, 12.0], "optB88-vdW": [-0.95, 0.06, 12.0, 12.2, 12.2], "RPBE": [-0.67, 0.01, 12.6, 12.6, 12.7], "bonds_at_the_saddle": "Mo–C 2.49 Å", "log10_prefactor": 12.7}, {"step": "Mo(CO)5* → Mo(CO)4* + CO*", "rev-vdW-DF2": [-0.93, 0.13, 11.1, 11.4, 11.6], "r²SCAN+rVV10": [-1.0, 0.17, 10.6, 11.0, 11.3], "optB88-vdW": [-0.92, 0.07, 11.7, 11.9, 12.0], "RPBE": [-1.14, 0.0, 13.0, 13.1, 13.1], "bonds_at_the_saddle": "Mo–C 2.75 Å", "log10_prefactor": 12.5}, {"step": "Mo(CO)4* → Mo(CO)3* + CO*", "rev-vdW-DF2": [-0.21, 0.06, 12.3, 12.4, 12.5], "r²SCAN+rVV10": [-0.11, 0.07, 12.2, 12.4, 12.5], "optB88-vdW": [-0.22, 0.05, 12.4, 12.5, 12.6], "RPBE": [-0.68, 0.01, 12.9, 12.9, 12.9], "bonds_at_the_saddle": "Mo–C 2.78 Å", "log10_prefactor": 13.0}, {"step": "Mo(CO)3* → Mo(CO)2* + CO*", "rev-vdW-DF2": [-0.11, 0.19, 9.7, 9.8, 10.0], "r²SCAN+rVV10": [-0.17, 0.01, 11.6, 11.5, 11.4], "optB88-vdW": [0.08, 0.32, 8.3, 8.7, 9.0], "RPBE": [0.66, 0.96, 1.4, 3.0, 4.2], "bonds_at_the_saddle": "Mo–C 2.60 Å", "log10_prefactor": 11.5}, {"step": "Mo(CO)2* → Mo(CO)* + CO*", "rev-vdW-DF2": [0.11, 0.39, 9.4, 10.2, 10.7], "r²SCAN+rVV10": [0.08, 0.34, 9.9, 10.6, 11.0], "optB88-vdW": [0.12, 0.36, 9.8, 10.4, 10.9], "RPBE": [0.05, 0.28, 10.5, 11.1, 11.5], "bonds_at_the_saddle": "Mo–C 3.41 Å", "log10_prefactor": 13.6}, {"step": "Mo(CO)* → Mo* + CO*", "rev-vdW-DF2": [-0.26, 0.13, 11.1, 11.3, 11.5], "r²SCAN+rVV10": [-0.15, 0.2, 10.3, 10.7, 11.0], "optB88-vdW": [-0.23, 0.13, 11.1, 11.3, 11.5], "RPBE": [-0.24, 0.17, 10.7, 11.0, 11.2], "bonds_at_the_saddle": "Mo–C 2.43 Å", "log10_prefactor": 12.5}, {"step": "CO* + O* → CO2*", "times": "6", "rev-vdW-DF2": [0.59, 1.16, 0.4, 2.6, 4.1], "r²SCAN+rVV10": [0.58, 1.12, 0.9, 2.9, 4.4], "optB88-vdW": [0.52, 1.18, 0.2, 2.4, 4.0], "RPBE": [0.25, 1.17, 0.3, 2.5, 4.0], "bonds_at_the_saddle": "O–C 1.57 Å", "log10_prefactor": 12.8}, {"step": "CO2* → CO2(g)", "times": "6", "rev-vdW-DF2": [2.0, 2.0, -4.9, -1.3, 1.3], "r²SCAN+rVV10": [2.23, 2.23, -7.4, -3.3, -0.4], "optB88-vdW": [2.03, 2.03, -5.2, -1.5, 1.1], "RPBE": [1.29, 1.29, 2.6, 5.0, 6.6], "log10_prefactor": 16.4}, {"step": "Mo* → Mo(s)", "reaction_energy_eV": {"rev-vdW-DF2": -0.21, "r²SCAN+rVV10": -0.24, "optB88-vdW": -0.19, "RPBE": -0.17}}]}, {"dose": "O2", "sum": "3 O2(g) → 6 O*", "steps": [{"step": "O2(g) → 2 O*", "times": "3", "note": "No minimum was found for O2*, whose pieces stand for it.", "rev-vdW-DF2": [-7.51, 0.0, 5.2, 5.1, 5.1], "r²SCAN+rVV10": [-7.72, 0.0, 5.2, 5.1, 5.1], "optB88-vdW": [-7.55, 0.0, 5.2, 5.1, 5.1], "RPBE": [-6.36, 0.0, 5.2, 5.1, 5.1]}]}]}, "competing_reactions": {"fastest_steps_of_each_reactant_and_ligand": {"Mo(CO)6*": [{"step": "Mo(CO)6* → Mo(CO)5* + CO*", "values": "as above"}, {"step": "Mo(CO)6* + O* → Mo(CO)5* + CO2*", "rev-vdW-DF2": [-0.49, 1.35, -0.6, 1.9, 3.7], "r²SCAN+rVV10": [-0.64, 1.34, -0.5, 2.0, 3.8], "optB88-vdW": [-0.43, 1.34, -0.5, 2.0, 3.8], "RPBE": [-0.42, 1.26, 0.3, 2.7, 4.3], "bonds_at_the_saddle": "Mo–C 3.15 Å, C–O 1.60 Å", "log10_prefactor": 13.8}, {"step": "Mo(CO)6* → Mo(CO)6(g)", "rev-vdW-DF2": [4.41, 4.41, -27.4, -19.1, -13.3], "r²SCAN+rVV10": [5.01, 5.01, -33.8, -24.4, -17.8], "optB88-vdW": [4.12, 4.12, -24.3, -16.6, -11.2], "RPBE": [1.82, 1.82, 0.2, 3.7, 6.1], "log10_prefactor": 19.7}], "CO*": [{"step": "CO* → C* + O*", "rev-vdW-DF2": [-0.9, 0.64, 6.4, 7.5, 8.3], "r²SCAN+rVV10": [-0.99, 0.66, 6.3, 7.4, 8.2], "optB88-vdW": [-0.9, 0.64, 6.4, 7.5, 8.3], "RPBE": [-0.62, 0.81, 4.6, 6.0, 7.0], "bonds_at_the_saddle": "C–O 1.76 Å", "log10_prefactor": 13.2}, {"step": "CO* → CO(g)", "rev-vdW-DF2": [2.03, 2.03, -5.0, -1.3, 1.3], "r²SCAN+rVV10": [2.18, 2.18, -6.6, -2.6, 0.1], "optB88-vdW": [1.92, 1.92, -3.8, -0.3, 2.1], "RPBE": [1.42, 1.42, 1.5, 4.0, 5.8], "log10_prefactor": 16.6}]}, "the_precursor_alone": {"about": "One dose and purge of the precursor on the clean face at 400 °C, in rev-vdW-DF2's simulation.", "gases_given_off_less_taken_up_per_nm2": {"CO(g)": 3200, "Mo(CO)6(g)": -540, "CO2(g)": 0.78}, "left_on_each_nm2": {"O*": 4.8, "C2*": 2.8, "Mo*": 0.97}, "one_of_its_routes": "Mo(CO)6(g) → Mo(s) + 6 CO(g)", "steps": [{"step": "Mo(CO)6(g) → Mo(CO)6*", "values": "as above"}, {"step": "Mo(CO)6* → Mo(CO)5* + CO*", "values": "as above"}, {"step": "Mo(CO)5* → Mo(CO)4* + CO*", "values": "as above"}, {"step": "Mo(CO)4* → Mo(CO)3* + CO*", "values": "as above"}, {"step": "Mo(CO)3* → Mo(CO)2* + CO*", "values": "as above"}, {"step": "Mo(CO)2* → Mo(CO)* + CO*", "values": "as above"}, {"step": "Mo(CO)* → Mo* + CO*", "values": "as above"}, {"step": "CO* → CO(g)", "times": "6", "values": "as above"}, {"step": "Mo* → Mo(s)", "values": "as above"}]}, "by_thermodynamics": {"about": "Each reactant's most favourable overall reaction by itself or with the film, whatever its rate, among the calculated solids and this network's gases, by rev-vdW-DF2's free energy at 300 °C.", "Mo(CO)6": {"reaction": "14 Mo(s) + Mo(CO)6(g) → 6 Mo2C(s) + 3 MoO2(s)", "electronic energy, and free energy at 200, 300 and 400 °C with each gas at 1 bar, in eV": {"rev-vdW-DF2": [-12.88, -11.18, -10.78, -10.4], "r²SCAN+rVV10": [-13.41, -11.72, -11.31, -10.93], "optB88-vdW": [-13.02, -11.33, -10.93, -10.54], "RPBE": [-7.84, -6.15, -5.75, -5.36]}, "agreement": "The functionals agree on the sign at 300 °C, where they differ by up to 5.56 eV, or 57% of its mean size."}, "O2": {"reaction": "Mo(s) + O2(g) → MoO2(s)", "electronic energy, and free energy at 200, 300 and 400 °C with each gas at 1 bar, in eV": {"rev-vdW-DF2": [-6.27, -5.32, -5.13, -4.94], "r²SCAN+rVV10": [-6.48, -5.53, -5.34, -5.15], "optB88-vdW": [-6.56, -5.61, -5.42, -5.23], "RPBE": [-5.19, -4.23, -4.04, -3.86]}, "agreement": "The functionals agree on the sign at 300 °C, where they differ by up to 1.38 eV, or 28% of its mean size."}}, "decomposition_in_the_gas": {"method": "Single points in Gaussian bases in our DFT code, on PBE0-D3(BJ) structures, for the single steps that a search with the learned potential OrbMol-v2 found likeliest. Saddles have transition-state theory's rates, and bonds that break without one a ceiling, from rejoining at every collision. The rates are for 10 Pa of the vapour in 100 Pa of N2, and are forward ones alone, so less is lost where the products rejoin. Surfaces, chains and routes of several steps aren't counted, and can be far faster. Against 5 measured rates of silanes' and aluminium alkyls' eliminations at high pressure, the rates were off by a mean factor of 18.1 in ωB97M-V, 19.8 in PBE0-D3(BJ) and 86.0 in r²SCAN-D4. As free-energy barriers, in ωB97M-V, 8 differences between them of over 0.2 eV (0.68 on average) were 29% off, and 100% had the right sign. So ωB97M-V missed our pass mark (tenfold, with differences under 50% off and 85% right in sign). No transition metal's rate was checked, nor the slowing at low pressure. These rates aren't in the simulation.", "Mo(CO)6": {"fastest_at_400_°C": "Mo(CO)6 → Mo(CO)5 + CO", "log10 of a ceiling on the calculated channels' forward rate per second at 200, 300 and 400 °C": {"ωB97M-V": [1.6, 4.4, 5.6], "PBE0-D3(BJ)": [0.0, 3.2, 5.1], "r²SCAN-D4": [0.0, 3.2, 5.1], "ωB97M(2)": [0.3, 3.5, 5.2], "CCSD(T)": [1.2, 4.1, 5.5]}}, "O2": {"fastest_at_400_°C": "O2 → 2 O", "log10 of a ceiling on the calculated channels' forward rate per second at 200, 300 and 400 °C": {"ωB97M-V": [-48.3, -38.7, -32.0], "PBE0-D3(BJ)": [-49.1, -39.4, -32.5], "r²SCAN-D4": [-51.4, -41.2, -34.1], "ωB97M(2)": [-47.9, -38.4, -31.7], "CCSD(T)": [-45.8, -36.6, -30.2]}}}}, "simulated_growth": {"about": "Simulated every 25 °C. Growth is the metal's atoms a nm² in the last cycle, and counts from 0.15. It's unlimited, as in chemical vapour deposition, if it's over 30 or if a dose of the precursor by itself still deposits over a quarter as much after 200 to 1,900 s of it, on the shared steps, which lack any traps or routes that this cycle's add. That deposit may then still be changing, by tenfold or more. What one reactant deposits otherwise is named at about that share, and etching is a net loss of the metal. Such rates assume an endless supply of gas. Self-limited growth needn't be saturated, since the cycle may clear the residues that stop a reactant by itself. A window is where growth is self-limited, the metal's share of the deposit is within 9 at.% of the film's, the precursor doesn't go on depositing with its residues, and no foreign solid is named. One is named only if it's favoured at the end of every dose (in unlimited growth, of the precursor's), among the elements and the incomplete set of compounds, nearly all binary, that were calculated. The face also has to hold over one atom a nm² of each of its foreign elements, even if only in whole ligands, so a solid may be favoured within a window too. Of several, the one that gains most for each of its atoms is named, though another may be more stable. Wherever growth passed those tests as self-limited, up to five cycles were also run with the precursor's dose 100 times as long, and likewise with that of any co-reactant with Al or Zn. The precursor's part of a deposit is its metal, and that co-reactant's is all the rest. Unless that part was then under 4.5 atoms a nm², or under 7.5 times the usual growth, whole runs followed with the dose 10 and 100 times as long, and one that swings gives its mean. A rise from one length to the next is steep if each usual dose's length adds over 0.15 atoms a nm², and over a quarter of the usual growth. Growth doesn't count as self-limited where that part passes 45 atoms a nm² (80 for the precursor on a metal, with a co-reactant of Si or B, or with one of Al or Zn where the precursor alone deposits under 0.15) with or after a steep rise, even if it then levels off. Where the hundredfold dose gave under 45, but over 13.5 and over 22.5 times the usual growth, a dose 1,000 times as long was run too, which counts only if its own rise is steep. All those runs start from the clean face, which a longer dose can poison sooner, so a rise can be missed. The amounts are given up to 400 °C, and not for the further runs. All four functionals put every checked deposition from a halide, a carbonyl or RuO4 too far uphill, by about half of its enthalpy's mean size, so a lack of growth, or etching, may be false even where they agree.", "doubt": "With O2 or O3 alone, all 12 checked published processes of Co, Cu, Ni and W gave oxides, which can't grow in these cycles, so the growth of metallic Mo is probably false. At 175 to 200 °C in RPBE the deposit rises in step with the precursor's dose, though the precursor alone deposits almost nothing. That run has only the shared steps, and may crowd the precursor's own O, N or Si differently, so either result may be false. The precursor's carbon has no sink in the model's main runs, so any that stays shuts the face, and limits the growth by assumption. A lack of deposition by the precursor alone, or a window's upper end, is therefore no sign that it's stable. In the other limit, if its carbon can also become graphite with no barrier, which may be too easy, the precursor alone first goes on depositing at 100 °C in rev-vdW-DF2. Only bare C atoms and chains become graphite, so any other fragments can jam the face, and delay that by over 100 K. In r²SCAN+rVV10 the equations couldn't be integrated at some temperatures up to 400 °C, which count as giving no growth. MoO3 leaves as fast as its vapour pressure in the model allows at 625 to 650 °C in rev-vdW-DF2; 300 to 375 °C in RPBE. That rate is an upper bound, and the pressure can be several powers of ten off, so any etching, onset or end of growth there is unsure. Near or below the simulated amounts of O*, DFT's layers rebuild the face or react, so their saturation is unsure, and a real face may go on reacting.", "rev-vdW-DF2": {"outcomes": {"50 to 100 °C": "self-limited growth, with solid MoO2 favoured", "125 to 150 °C": "growth, with solid MoO2 favoured; the deposit rises steeply with a longer dose of Mo(CO)6, to several layers; the precursor by itself deposits more if its residues can form Mo2C", "175 °C": "unlimited growth, with solid MoO2 favoured; the precursor by itself deposits more if its residues can form Mo2C", "200 to 625 °C": "unlimited growth, with solid MoC favoured; the precursor by itself deposits more if its residues can form Mo2C", "650 °C": "unlimited growth, with solid MoC favoured"}, "°C": [100, 150, 200, 250, 300, 350, 400], "Mo in a cycle": [3.2, 14, 330, 5000, 12000, 800, 490], "Mo from the precursor alone, with no sink for its carbon": [0.16, 2.2, 3.1, 27, 50, 29, 18], "the same if its residues can form solids": [0.72, 13, 310, 3900, 35000, 130000, 110000], "Mo from the precursor alone, if its residues can form solids, and its carbon graphite, with no barrier": [0.73, 14, 320, 4600, 42000, 130000, 110000], "atoms a nm² in a cycle with longer doses of Mo(CO)6": {"125 °C": {"times as long": [1, 10, 100], "Mo": [4.4, 17, 140]}, "150 °C": {"times as long": [1, 10, 100], "Mo": [14, 110, 1100]}}, "still_changing_in_the_last_cycle": "50 °C", "C left in broken ligands by its first dose": [3.2, 5.4, 5.5, 6.4, 6.5, 5.7, 5.6]}, "r²SCAN+rVV10": {"outcomes": {"50 to 100 °C": "self-limited growth, with solid MoO2 favoured", "125 °C": "self-limited growth, with solid MoO2 favoured; the precursor by itself deposits more if its residues can form Mo2C", "150 to 175 °C": "growth, with solid MoO2 favoured; the deposit rises steeply with a longer dose of Mo(CO)6, to several layers; the precursor by itself deposits more if its residues can form Mo2C", "200 to 325 °C": "unlimited growth, with solid MoC favoured; the precursor by itself deposits more if its residues can form Mo2C", "350 °C": "unlimited growth, with solid C favoured; the precursor by itself deposits more if its residues can form Mo2C", "375 °C": "the equations couldn't be integrated", "400 to 425 °C": "unlimited growth, with solid C favoured; the precursor by itself deposits more if its residues can form Mo2C", "450 to 650 °C": "unlimited growth, with solid MoC favoured; the precursor by itself deposits more if its residues can form Mo2C"}, "°C": [100, 150, 200, 250, 300, 350, 400], "Mo in a cycle": [3.0, 5.6, 92, 1600, 12000, 5800, 220], "Mo from the precursor alone, with no sink for its carbon": [0.1, 0.5, 4.0, 0.75, 6.4, 14, 13], "the same if its residues can form solids": [0.15, 5.0, 82, 1300, 3300, 66000, 120000], "Mo from the precursor alone, if its residues can form solids, and its carbon graphite, with no barrier": [0.15, 5.6, 91, 1500, 16000, 120000, 120000], "atoms a nm² in a cycle with longer doses of Mo(CO)6": {"125 °C": {"times as long": [1, 10, 100], "Mo": [3.4, 6.1, 32]}, "150 °C": {"times as long": [1, 10, 100], "Mo": [5.6, 29, 260]}, "175 °C": {"times as long": [1, 10, 100], "Mo": [20, 170, 1600]}}, "still_changing_in_the_last_cycle": "75 °C", "C left in broken ligands by its first dose": [1.5, 5.5, 5.6, 6.8, 9.9, 11, 10]}, "optB88-vdW": {"outcomes": {"50 to 100 °C": "self-limited growth, with solid MoO2 favoured", "125 °C": "self-limited growth, with solid MoO2 favoured; the precursor by itself deposits more if its residues can form MoO2", "150 °C": "growth, with solid MoO2 favoured; the deposit rises steeply with a longer dose of Mo(CO)6, to several layers; the precursor by itself deposits more if its residues can form Mo2C", "175 to 225 °C": "unlimited growth, with solid MoO2 favoured; the precursor by itself deposits more if its residues can form Mo2C", "250 °C": "unlimited growth, with solid Mo2C favoured; the precursor by itself deposits more if its residues can form Mo2C", "275 to 325 °C": "unlimited growth, with solid MoC favoured; the precursor by itself deposits more if its residues can form Mo2C", "350 to 450 °C": "unlimited growth, with solid C favoured; the precursor by itself deposits more if its residues can form Mo2C", "475 to 600 °C": "unlimited growth, with solid MoC favoured; the precursor by itself deposits more if its residues can form Mo2C", "625 to 650 °C": "unlimited growth, with solid MoC favoured"}, "°C": [100, 150, 200, 250, 300, 350, 400], "Mo in a cycle": [3.1, 8.9, 190, 3100, 24000, 3900, 1200], "Mo from the precursor alone, with no sink for its carbon": [0.16, 1.1, 2.0, 41, 160, 100, 57], "the same if its residues can form solids": [0.42, 8.8, 190, 3000, 28000, 120000, 120000], "Mo from the precursor alone, if its residues can form solids, and its carbon graphite, with no barrier": [0.42, 8.8, 190, 3000, 28000, 120000, 120000], "atoms a nm² in a cycle with longer doses of Mo(CO)6": {"125 °C": {"times as long": [1, 10, 100], "Mo": [3.8, 10, 75]}, "150 °C": {"times as long": [1, 10, 100], "Mo": [8.9, 61, 580]}}, "C left in broken ligands by its first dose": [2.3, 5.3, 5.3, 5.4, 5.5, 5.3, 5.1]}, "RPBE": {"outcomes": {"50 to 75 °C": "no growth of Mo, with solid Mo4O11 favoured", "100 to 150 °C": "self-limited growth, with solid Mo4O11 favoured", "175 to 200 °C": "growth, with solid Mo4O11 favoured; the deposit rises steeply with a longer dose of Mo(CO)6, to several layers", "225 to 250 °C": "unlimited growth, with solid Mo4O11 favoured", "275 to 650 °C": "unlimited growth, with solid Mo2C favoured"}, "°C": [100, 150, 200, 250, 300, 350, 400], "Mo in a cycle": [2.4, 3.1, 9.2, 300, 6300, 22000, 25000], "Mo from the precursor alone, with no sink for its carbon": [0, 0.0063, 0.07, 0.17, 1.1, 5.0, 22], "the same if its residues can form solids": [0, 0.01, 0.11, 0.48, 0.17, 0.1, 0.28], "Mo from the precursor alone, if its residues can form solids, and its carbon graphite, with no barrier": [0, 0.011, 0.12, 0.31, 0.15, 0.098, 0.3], "atoms a nm² in a cycle with longer doses of Mo(CO)6": {"175 °C": {"times as long": [1, 10, 100], "Mo": [4.0, 13, 100]}, "200 °C": {"times as long": [1, 10, 100], "Mo": [9.2, 66, 640]}}, "C left in broken ligands by its first dose": [0.63, 4.9, 4.9, 4.9, 4.9, 4.8, 4.8], "at_75_°C_where_the_cycles_give_no_growth": {"left_on_each_nm2": {"O*": 23, "Mo(CO)3*": 3.0, "MoO3*": 0.13, "Mo*": 0.12}, "most_limiting_step": "Mo(CO)3* → Mo(CO)2* + CO*, in the dose and purge of O2. Its barrier on the bare face is 0.96 eV. Made ten times faster both ways, it raises the growth a few cycles later from 0.0016 to 2.7, the most of 9 tried that pile up no residue. Over the last 20 of 200 more cycles the mean growth is 2.7 with that haste, and 0.0016 without."}}, "rev-vdW-DF2, if every adsorbate crowds every other": {"50 to 75 °C": "no growth of Mo, with solid C favoured", "100 to 450 °C": "no growth of Mo, with solid C favoured; the precursor by itself deposits more if its residues can form Mo2C", "475 to 625 °C": "no growth of Mo, with solid MoO2 favoured; the precursor by itself deposits more if its residues can form Mo2C", "650 °C": "etching, with solid MoO2 favoured; the precursor by itself deposits more if its residues can form Mo2C"}}, "one_simulated_cycle": {"about": "Cycle 100 of rev-vdW-DF2's simulation at 100 °C, on each nm². Only the largest amounts are given.", "doses": [{"dose": "Mo(CO)6", "gases_given_off_less_taken_up": {"CO2(g)": 14, "CO(g)": 4.7, "Mo(CO)6(g)": -3.2}, "left_after_its_purge": {"CO2*": 5.6, "MoO3*": 2.2, "MoO2*": 1.9, "O*": 1.3, "CO*": 1.1, "CCO*": 0.28}}, {"dose": "O2", "gases_given_off_less_taken_up": {"O2(g)": -7.2, "CO2(g)": 0.41}, "left_after_its_purge": {"O*": 12, "CO2*": 6.8, "MoO3*": 3.7, "MoO2*": 0.34, "Mo*": 0.058}}]}, "simulated_window_up_to_400_°C": {"rev-vdW-DF2": "none", "r²SCAN+rVV10": "none", "optB88-vdW": "none", "RPBE": "none", "agreement": "No functional has one.", "rev-vdW-DF2, if every adsorbate crowds every other": "none", "self-limited growth, without the window's other conditions": {"rev-vdW-DF2": "50 to 100 °C", "r²SCAN+rVV10": "50 to 125 °C", "optB88-vdW": "50 to 125 °C", "RPBE": "100 to 150 °C"}}}